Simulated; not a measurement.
{"formula": "In3GaN4", "space_group": "Cm", "property": "pair of antisites", "of": {"defect": "Ga and In on each other's sites", "charge": 0}, "method": {"name": "r²SCAN supercell, relaxed in a fixed cell", "program": "dft", "known_error": "It wasn't checked against measurement; in seven tests a larger cell changed it by up to 0.34 eV, and may change it by more where the two atoms aren't neighbours or leave their sites."}, "notes": ["Two nearby atoms of unlike elements, from among Ga and In, were exchanged in a supercell of 72 atoms that repeats every 10.3 Å, and all atoms were relaxed in the fixed cell.", "Only the neutral defect was calculated, though in a crystal with a gap a charged one may cost less.", "An element's sites are numbered in the order in which the structure lists them."], "caution": "The crystal's structure or ground state is in some doubt; see the notes after the results.", "values": {"energy_to_exchange_two_nearby_atoms_eV": -0.43}, "structure": {"cell": {"a": 12.681, "b": 3.449, "c": 5.992, "beta": 117.93}, "sites": [["In", "2a", 0, 0, 0], ["In", "2a", 0.2441, 0, 0.9068], ["In", "2a", 0.4888, 0, 0.4893], ["Ga", "2a", 0.7457, 0, 0.4176], ["N", "2a", 0.1947, 0, 0.2137], ["N", "2a", 0.4337, 0, 0.0975], ["N", "2a", 0.6827, 0, 0.6624], ["N", "2a", 0.9213, 0, 0.5933]], "relaxed_in": "r²SCAN", "starting_structure": "an ordered model of a disordered alloy, made by putting other elements into a structure from the Materials Project or the Crystallography Open Database and relaxing it with the learned potential PET-OMat"}, "ground_state": {"method": "r²SCAN", "program": "dft", "energy_above_hull_meV_per_atom": 47, "magnetic_order": "none"}, "notes_on_the_results": {"notes": ["The cheapest pair is Ga–In1 (3.47 Å), whose exchange takes −0.43 eV. Since that is below zero, the crystal is lower with some atoms exchanged than in this order.", "The mean distance to the atoms that were nearest to each site goes from 2.00 to 2.18 Å with In on Ga's site (4 N) and from 2.14 to 1.97 Å with Ga on In1's site (4 N).", "The crystal's gap in r²SCAN is 0.33 eV, and the swap leaves no level deep in it, and no free electrons or holes.", "A learned potential (PET-OMat) gave DFT its first guesses, and found no other low minimum by pushing the atoms around this pair, leaving aside any in which it goes back. Also relaxed: Ga–In1 (3.41 Å), at the same energy; Ga–In3 (3.48 Å), 0.01 eV higher; Ga–In3 (3.38 Å), 0.02 eV higher; Ga–In2 (3.41 Å), 0.19 eV higher; Ga–In2 (3.50 Å), 0.19 eV higher.", "The remaining notes are on the crystal's structure and ground state.", "Another structure of this formula, one from the Materials Project in space group P6_3mc, lies 26 meV per atom below the crystal.", "In r²SCAN, a gap as narrow as this crystal's is often half the real one, or less."]}, "run_times": {"this_property": ["The learned potential PET-OMat, relaxations of a supercell with an antisite pair (72 atoms, 6 defect positions): 29 s on 16 vCPUs (AMD EPYC).", "r²SCAN relaxation in a fixed cell, 7 runs (72 atoms, 16 k-points, 4 steps): 35 to 55 s each on 16 vCPUs (AMD EPYC), summing to 5.5 min.", "r²SCAN single point, 16 runs (72 atoms): from 52 s to 3.2 min (both of those: 16 k-points, spin-polarised) on 16 vCPUs (AMD EPYC), summing to 22 min.", "r²SCAN single point, 2 runs (8 atoms): 9 s (144 k-points) and 16 s (432 k-points) on 4 vCPUs (AMD EPYC).", "Together these used 7.4 vCPU-hours.", "Its runs, timed or not, include those on the perfect crystal."]}}